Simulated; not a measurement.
{"formula": "HfTe2", "space_group": "P-3m1", "property": "relaxed structure and ground state", "method": {"name": "RPBE", "program": "dft", "in_general": "The crystal is relaxed with density functional theory in a plane-wave PAW code, using RPBE, a GGA functional, with spin. DFT starts from a learned potential's guess (PET-MAD or PET-OMat) where that lies near the starting structure, and from the starting structure too where the guess goes far. A few collinear magnetic orders are tried wherever a moment survives, and the relaxation keeps the starting symmetry unless such an order lowers it. All this is at 0 K, for perfectly ordered crystals, without zero-point energy, spin–orbit coupling, a Hubbard U or long-range dispersion forces."}, "caution": "Some of these results are doubtful; see the notes after them.", "values": {"volume_Å3_per_atom": 42.85, "density_g_per_cm3": 5.6, "formation_energy_eV_per_atom": -0.851, "band_gap_eV": 0.0, "magnetic_order": "none"}, "structure": {"cell": {"a": 4.044, "c": 9.075}, "sites": [["Hf", "1a", 0, 0, 0], ["Te", "2d", "1/3", "2/3", 0.1941]], "relaxed_in": "RPBE", "starting_structure": "a calculated one from the Materials Project", "before_relaxation": {"space_group": "P-3m1", "cell": {"a": 3.992, "c": 7.032}, "sites": [["Hf", "1a", 0, 0, 0], ["Te", "2d", "1/3", "2/3", 0.2473]]}}, "notes_on_the_results": {"notes": ["Relaxed HfTe₂: space group P-3m1, 3 atoms in the primitive cell, 42.85 Å³ per atom, 5.60 g/cm³", "Neighbours: Hf has 6 Te at 2.93 Å [HfTe₆ octahedron]. Te has 3 Hf at 2.93 Å.", "The strongest bonds, judged by their lengths, form layers, and the shortest contact between those is Te–Te at 6.02 Å.", "DFT ends in this structure from a learned potential's guess, which lay near the starting structure.", "Formation energy: −0.851 eV per atom, from hcp Hf (space group P6_3/mmc) and trigonal Te (space group P3_121).", "Magnetism: no moments. No lower state came from starting with parallel spins.", "Band gap (RPBE): none, as the valence and conduction bands overlap, by at least 0.10 eV. The density of states at the Fermi level, averaged over about 0.1 eV, is 0.19 per eV per atom."], "on_the_method": {"caveats": ["Its layers, chains or molecules are all but unbound in this functional, so its volume probably depends on where the relaxation stopped."]}}, "run_times": {"this_calculation": ["RPBE single point, 4 runs (3 atoms): from 4 s to 7 s (both of those: 243 k-points, spin-polarised, light settings) on 4 vCPUs (AMD EPYC), summing to 23 s.", "RPBE relaxation, 2 runs (3 atoms): 7 s (324 k-points, 5 steps) and 18 s (450 k-points, 12 steps) on 4 vCPUs (AMD EPYC).", "RPBE relaxation (3 atoms, 1,944 k-points, 5 steps): 9 s on 16 vCPUs (AMD EPYC).", "RPBE single point with band energies, 3 runs (3 atoms, 450 k-points): from 4 s (bands at 19 k-points) to 21 s (bands at 639 k-points) on 4 vCPUs (AMD EPYC), summing to 33 s.", "Together these used 7.8 vCPU-minutes."]}}